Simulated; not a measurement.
{"formula": "ScNi6As4", "space_group": "P-6m2", "property": "orbital make-up of the electronic states", "method": {"name": "r²SCAN, with Löwdin's projections of the states", "program": "our DFT code", "known_error": "In our tests on 61 crystals, our DFT code and VASP agreed within 0.05 eV on a centre and 1 point on a share nine times in ten, but another choice of orbitals often changes a share by 10 to 60% of itself, and typically moves a centre by 0.1 eV, or by 0.3 for an early metal's d and 0.7 for a metal's p."}, "notes": ["Our DFT code projects the states on free atoms' orbitals, made orthogonal by Löwdin's method, and our own script averages over energy, so counts and shares are approximate.", "A shell's centre is the mean energy of the middle 80% of its filled states, over all its element's atoms, and its marks are the means around their 10% and 90% points. Its count includes its share of the bonds, so a formally empty shell has one too.", "Energies are from the Fermi level, and states are counted down to −12 eV, or −17 for Sc 3d, As 4s and As 4p. A shell may have gaps between its marks, so its centre is a mean and needn't be a level. Weight in a distant band can pull a mark far out, and the centre too.", "Densities of states are of both spins, and are converged to about 5%, except beside narrow peaks and in dips. Those at the Fermi level are averaged over about 0.1 eV, so beside a steep edge they take in its tail.", "The rest of the states lies in shells that aren't named, such as most elements' outer s, or in no orbital, as between the atoms. Most metals' empty p shells aren't projected on, so their neighbours' counts and shares take in part of that weight.", "The d shell of Sc is wide enough to take in part of the neighbours' states, so its weight in the filled states and at the Fermi level can be too high."], "structure": {"cell": {"a": 6.825, "c": 3.627}, "sites": [["Sc", "1a", 0, 0, 0], ["Ni", "3j", 0.5382, 0.4618, 0], ["Ni", "3k", 0.2014, 0.7986, 0.5], ["As", "1c", "1/3", "2/3", 0], ["As", "3k", 0.8167, 0.1833, 0.5]], "relaxed_in": "r²SCAN", "starting_structure": "a calculated one from the Alexandria database"}, "values": {"filled_shells": {"Sc 3d": {"electrons_per_atom": 2.0, "centre_eV": -2.88, "lower_mark_eV": -8.3, "upper_mark_eV": -0.4}, "Ni 3d": {"electrons_per_atom": 8.9, "centre_eV": -2.37, "lower_mark_eV": -4.3, "upper_mark_eV": -1.0}, "As 4s": {"electrons_per_atom": 1.6, "centre_eV": -12.64, "lower_mark_eV": -13.9, "upper_mark_eV": -7.9}, "As 4p": {"electrons_per_atom": 3.8, "centre_eV": -5.13, "lower_mark_eV": -7.3, "upper_mark_eV": -1.9}}, "states_at_the_fermi_level_per_eV_per_atom": 0.46, "mean_states_per_eV_per_atom_in_ranges_from_the_fermi_level": {"−1.5 to 0 eV": 0.73, "−0.3 to 0 eV": 0.49, "0 to 0.3 eV": 0.56, "0 to 1.5 eV": 0.5}, "shares_at_the_fermi_level_percent": {"Ni 3d": 58, "As 4p": 23, "Sc 3d": 10, "As 4s": 5, "the rest": 4}, "states_at_the_fermi_level_per_eV_per_atom_of_its_element": {"Sc 3d": 0.49, "Ni 3d": 0.5, "As 4s": 0.062, "As 4p": 0.29}}, "ground_state": {"method": "r²SCAN", "program": "our DFT code", "energy_above_hull_meV_per_atom": 53, "magnetic_order": "none"}, "notes_on_the_results": {"notes": ["Within 1.5 eV of the Fermi level the density of states, per eV and atom and averaged over about 0.1 eV, is highest (1.13) at −1.40 eV. Within 1.5 eV of the Fermi level it is lowest (0.31) at +0.95 eV."]}, "run_times": {"this_property": ["Our DFT code, r²SCAN single point with density of states (11 atoms, 360 k-points, 2,178-point k-mesh for the density of states): 31 s on 16 vCPUs (AMD EPYC)."]}}